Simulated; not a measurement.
{"formula": "CaNb2O4", "space_group": "Pbcm", "property": "self-trapping of a carrier as a small polaron", "of": {"carrier": "hole"}, "method": {"name": "r²SCAN supercell at one k-point, searched from several distortions in PBEsol, with the carrier's self-interaction avoided by taking its energy from an orbital of the distorted, neutral cell and its forces from a run with a twentieth of it", "program": "VASP 6.6.1, with our DFT code for the permittivities", "known_error": "In 34 cases in oxides and halides, of which only three were free holes, it agreed with measurement on whether a carrier traps itself."}, "notes": ["A starting distortion around a single atom was calculated for Nb and O, and for no other element.", "Only a few of the crystal's bonds and sites were distorted, so a trap elsewhere isn't ruled out.", "The remaining notes are on the crystal's structure and ground state.", "The gap in r²SCAN is typically 20 to 30% too narrow, by our tests."], "values": {"trapping_energy_eV": 0.0}, "structure": {"cell": {"a": 5.058, "b": 11.898, "c": 5.844}, "sites": [["Ca", "4d", 0.1915, 0.0037, 0.25], ["Nb", "4c", 0.3439, 0.25, 0], ["Nb", "4d", 0.1597, 0.7464, 0.25], ["O", "4d", 0.4861, 0.8565, 0.25], ["O", "4d", 0.4941, 0.6402, 0.25], ["O", "8e", 0.0074, 0.1379, 0.5043]], "relaxed_in": "r²SCAN", "starting_structure": "a measured one from the Crystallography Open Database"}, "ground_state": {"method": "r²SCAN", "program": "our DFT code", "energy_above_hull_meV_per_atom": 0, "magnetic_order": "none"}, "notes_on_the_results": {"notes": ["The supercell has 112 atoms, and its images lie 11.7 Å apart. In that cell, at one mean-value k-point, away from Γ, VASP relaxed eight starting distortions with PBEsol, in which none bound the hole, and then the likeliest of them with r²SCAN. In r²SCAN, at that k-point, the undistorted cell's highest filled orbital is 71% on Nb and 28% on O, counting only what lies within spheres about the atoms.", "No self-trapped hole was found. From the likeliest starting structure it spread too far to count as localised in both functionals, even when the forces that it exerts on the atoms were artificially increased. So the trapping energy is given as 0. A large polaron, wider than the cell, isn't ruled out."]}, "run_times": {"this_property": ["Our DFT code, r²SCAN single point (28 atoms, 24 k-points): 13 s on 4 vCPUs (AMD EPYC).", "Our DFT code, r²SCAN DFPT Γ-point phonons, permittivity and Born charges with their ground state (28 atoms, 48 k-points, further k-points of its own for the field's response): 2.2 min on 16 vCPUs (AMD EPYC).", "pydefect, finite-size charge corrections, 2 runs: 3 s each on 4 vCPUs (AMD EPYC)."]}}